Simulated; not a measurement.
{"formula": "Rh2O3", "space_group": "R-3c", "property": "electronic permittivity and Born charges", "method": {"name": "HSE06 perturbation theory, with the ions held, on the structure from r²SCAN", "program": "dft", "known_error": "In our tests of HSE06 on 19 crystals without moments, the electronic permittivity was typically 2% from the measured one, and at worst 35% too low."}, "notes": ["The indices and the reflectance, at normal incidence, hold well below the gap and above the vibrations, and the polarisability is by Clausius and Mossotti's relation. A single permittivity is a mean over directions, and the single index and the reflectance follow from the mean electronic permittivity. The principal indices are listed lowest first, and the birefringence is their spread.", "Tensors have x along a and y in the plane of a and b, and a Born tensor is that of the atom at its site's listed position, with a row for each direction of the field.", "The structure's stability wasn't tested in HSE06.", "The remaining notes are on the crystal's structure and ground state.", "A real form can lie above another if it is made at high pressure or temperature. DFT can also misrank two forms, as r²SCAN puts rutile above anatase, and hcp Co above bcc."], "caution": "Some of these results are doubtful; see the notes after them.", "values": {"electronic_permittivity": 8.85, "refractive_index": 2.97, "principal_refractive_indices": [2.928, 2.928, 3.066], "birefringence": 0.138, "reflectance_below_the_gap": 0.247, "electronic_polarisability_Å3_per_formula_unit": 9.14, "electronic_permittivity_tensor": [[8.57, 0, 0], [0, 8.57, 0], [0, 0, 9.4]], "born_charges_e": [{"site": "Rh", "mean": 2.62, "tensor": [[2.46, 0.61, 0], [-0.61, 2.46, 0], [0, 0, 2.95]]}, {"site": "O", "mean": -1.75, "tensor": [[-2.29, 0, 0], [0, -0.98, 1.0], [0, 1.14, -1.97]]}]}, "structure": {"cell": {"a": 5.139, "c": 13.878}, "sites": [["Rh", "12c", 0, 0, 0.151], ["O", "18e", 0.2998, 0, 0.25]], "relaxed_in": "r²SCAN", "starting_structure": "a calculated one from the Materials Project"}, "ground_state": {"method": "r²SCAN", "program": "dft", "energy_above_hull_meV_per_atom": 7, "magnetic_order": "none"}, "notes_on_the_results": {"notes": ["Where the gap without exact exchange is narrow or closed, as it is here, HSE06's electronic permittivity can be far off.", "The remaining notes are on the crystal's structure and ground state.", "The crystal lies 7 meV per atom above another structure of this formula, one from the Materials Project in space group Pbca.", "In our tests on compounds of Rh, Ir, Pd, Pt or Au with oxygen or a halogen, so narrow a gap in r²SCAN was typically 45 to 65% narrower than HSE06's, which may itself be too wide."]}, "run_times": {"this_property": ["HSE06 single point (10 atoms, 108 k-points): 11 s on 16 vCPUs (AMD EPYC).", "HSE06 DFPT permittivity and Born charges with their ground state (10 atoms, 108 k-points, further k-points of its own for the field's response): 47 s on 16 vCPUs (AMD EPYC).", "Together these used 15 vCPU-minutes."]}}